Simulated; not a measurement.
{"material": "amorphous Si₃₁Ge₂₇S₂₂Se₂₀", "family": "selector and phase-change alloys", "design": {"base": "Ge", "second": "S", "second_percent": 22, "third": "Si", "third_percent": 31, "fourth": "Se", "fourth_percent": 20}, "nominal_atomic_percent": {"Ge": 27.0, "S": 22.0, "Se": 20.0, "Si": 31.0}, "method": "A learned potential (a NEP) cooled 6 melts of about 100 atoms (starting temperature 1200 K) at 0.7 K/ps, under 0.3 GPa, and another, PET-MAD, annealed them. r²SCAN+rVV10 then relaxed each glass's atoms and volume at 0 K. The melts were cooled under a load, which was chosen to bring six trial glasses near their measured densities. So fast a quench leaves more disorder than a real glass has, and the composition may really crystallise or unmix. VASP then calculated the cells in r²SCAN+rVV10 at one k-point, without spin. A cell counts as relaxed if no force is over 0.15 eV/Å. A learned potential proposes how the ions follow a strain or a field, and directions in which it slides are pinned. That can leave one cell's modulus a fifth too high. The moduli are Voigt's averages, an upper bound. Neighbours are counted within 0.4 Å of the sum of their covalent radii but not across four-membered rings, and their means are over the atoms. The mean bond length averages each kind of bond's median. The formation energy is from the elements' crystals and molecules, whose runs had their own cutoff and k-meshes, with no correction. The electrons' responses are plain r²SCAN's. The spectrum is of independent electrons on a finer mesh, with the empty bands raised by HSE06's shift. Tauc's line is fitted where α is 100,000 to 400,000 per cm. The index is at 1550 nm, from that spectrum alone. The index leaves out the defects' absorption, below the Tauc gap or under 0.25 eV in r²SCAN. A nearly gapless cell's index can be a fifth from the others'.", "check_against_measurements": {"summary": "Against measurements on chalcogenide films and glasses, this method's mean error, and its root-mean-square error in a change, were: density 3% low and 4% (32 cases, and 1 with no value); Young's modulus 14% low and 20% (32 cases); index 7% high and 11% (18 cases); dielectric constant κ 4% high and 24% (8 cases, and 2 with no value); Tauc gap 22% low and 29% (27 cases). Over amorphous materials of all sorts, they were 1% high and 2% for 50 bond lengths, and 1% high and 13% for 53 coordination numbers. Between like materials the Tauc gap did no better than predicting no change. There were too few cases to judge dielectric constant κ. No formation energy or thermal conductivity was compared.", "properties": {"density": {"bar": "met", "least_change_taken_as_resolved": "10%"}, "Young's modulus": {"bar": "missed, with an error in a change of 20%, against a bar of 13% and 44% for predicting no change", "least_change_taken_as_resolved": "22%"}, "refractive index": {"bar": "missed, with an error in a change of 11%, against a bar of 3.5% and 22% for predicting no change", "least_change_taken_as_resolved": "13%"}, "mean bond length": {"bar": "missed, with an error in a change of 2.7% among films, against a bar of 2% and 22% for predicting no change", "least_change_taken_as_resolved": "4%"}, "mean coordination number": {"bar": "missed, with an error in a change of 13% (15% among films), against a bar of 10% and 69% for predicting no change", "least_change_taken_as_resolved": "17%"}}, "failed": {"Tauc gap, between like materials": "an error in a change of 29%, against a bar of 9% and 24% for predicting no change"}}, "remarks": ["Tauc's line is fitted to the cells' mean r²SCAN spectrum of independent electrons, raised by that much, where α is 100,000 to 400,000 cm⁻¹."], "caution": "Some of these results are doubtful; see the notes after them.", "density_g_per_cm3": {"mean": 3.416, "standard_error": 0.027, "cells": 6}, "youngs_modulus_gpa": {"mean": 41.226, "standard_error": 2.215, "cells": 6}, "refractive_index": {"mean": 2.932, "standard_error": 0.019, "cells": 4}, "static_dielectric_constant": {"mean": 11.128, "standard_error": 0.829, "cells": 2}, "tauc_gap_ev": {"mean": 1.318, "standard_error": 0.075, "cells": 4}, "mean_coordination": {"mean": 3.15, "standard_error": 0.015, "cells": 6}, "mean_bond_length_angstrom": {"mean": 2.343, "standard_error": 0.003, "cells": 6}, "formation_energy_ev_per_atom": {"mean": -0.188, "standard_error": 0.004, "cells": 6}, "reuss_lower_bound_on_youngs_modulus_gpa": 39.156, "neighbours": {"Ge": {"Ge": {"number": 1.802, "median_distance_angstrom": 2.508}, "S": {"number": 0.333, "median_distance_angstrom": 2.34}, "Se": {"number": 0.599, "median_distance_angstrom": 2.468}, "Si": {"number": 1.031, "median_distance_angstrom": 2.419}}, "S": {"Ge": {"number": 0.409, "median_distance_angstrom": 2.34}, "Si": {"number": 1.667, "median_distance_angstrom": 2.149}}, "Se": {"Ge": {"number": 0.808, "median_distance_angstrom": 2.468}, "Si": {"number": 1.367, "median_distance_angstrom": 2.292}}, "Si": {"Ge": {"number": 0.898, "median_distance_angstrom": 2.419}, "S": {"number": 1.183, "median_distance_angstrom": 2.149}, "Se": {"number": 0.882, "median_distance_angstrom": 2.292}, "Si": {"number": 1.043, "median_distance_angstrom": 2.364}}}, "spectrum": {"note": "Near and below the gap it includes the defect states that so fast a quench leaves.", "photon_energy_ev": [0.3, 0.8, 1.3, 1.8, 2.3, 2.8, 3.3, 3.8, 4.3], "epsilon_2": [0.0, 1.314, 1.818, 1.787, 3.256, 5.122, 6.807, 8.435, 9.467]}, "notes_on_the_results": {"remarks": ["Cell 1 gave no response to a field. Its gap in r²SCAN is under 0.25 eV, which is too narrow for a finite field.", "Cell 3 gave no response to a field. Its gap in r²SCAN is under 0.25 eV, which is too narrow for a finite field.", "Cell 2's response to a field is kept, but is doubtful. Its gap in r²SCAN is under 0.25 eV on the spectrum's finer mesh, and defect levels often inflate such a cell's ε∞, which here is 8.9.", "Where a cell's gap on that mesh is over 0.25 eV, ε∞ is 7.9.", "HSE06's highest filled and lowest empty levels at Γ, which may be a defect's, lie 0.22, 0.57, 0.23, 1.43 eV apart in the cells. It puts the six levels on each side of the gap 0.39 eV further apart, on average, than r²SCAN does.", "The cells' own indices are 2.894, 2.973, 2.957, 2.905, and those cells' mean density is 3.408 g/cm³."]}, "run_times": ["melt and quench on a learned NEP in LAMMPS, and an anneal on PET-MAD-S 1.6, 6 runs (100 atoms): 915 to 994 s each on 4 vCPUs (AMD EPYC, Intel Xeon).", "r²SCAN+rVV10 relaxation in VASP, 6 runs (100 atoms): 498 to 855 s each on 16 vCPUs (AMD EPYC).", "r²SCAN response to a field in VASP, with no result, 2 runs: 58 to 64 s each on 16 vCPUs (Intel Xeon).", "r²SCAN+rVV10 elastic constants in VASP, 6 runs (100 atoms): 654 to 1,188 s each on 16 vCPUs (AMD EPYC, Intel Xeon).", "HSE06 levels in VASP, 4 runs (100 atoms): 190 to 1,630 s each on 16 vCPUs (AMD EPYC).", "r²SCAN optical spectrum in VASP, 4 runs (100 atoms): 466 to 908 s each on 16 vCPUs (AMD EPYC, Intel Xeon).", "r²SCAN response to a field in VASP, 2 runs (100 atoms): 976 to 2,683 s each on 16 vCPUs (AMD EPYC, Intel Xeon).", "r²SCAN+rVV10 force constants in VASP, 2 runs (100 atoms): 494 to 760 s each on 16 vCPUs (Intel Xeon)."]}